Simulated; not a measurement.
{"formula": "SrLa2ZnO5", "space_group": "I4/mcm", "property": "band gap", "method": {"name": "HSE06, without phonons or spin–orbit coupling, but for the values that name the coupling", "program": "dft"}, "notes": ["Coordinates of k are in the reciprocal axes of the conventional cell."], "structure": {"cell": {"a": 6.839, "c": 11.403}, "sites": [["Sr", "4a", 0, 0, 0.25], ["La", "8h", 0.1732, 0.6732, 0], ["Zn", "4b", 0, 0.5, 0.25], ["O", "4c", 0, 0, 0], ["O", "16l", 0.1494, 0.6494, 0.3632]], "relaxed_in": "r²SCAN", "starting_structure": "a calculated one from the Alexandria database"}, "values": {"band_gap_eV": 4.79, "gap_type": "indirect", "valence_top_at": "Γ", "conduction_bottom_at": "zone-boundary point k = (0, 0, 1)", "least_direct_gap_eV": 5.01, "least_direct_gap_at": "zone-boundary point k = (0, 0, 1)", "band_gap_with_spin_orbit_eV": 4.76}, "ground_state": {"method": "r²SCAN", "program": "dft", "energy_above_hull_meV_per_atom": 36, "band_gap_eV": 3.7, "magnetic_order": "none"}, "notes_on_the_results": {"notes": ["The gap with spin–orbit coupling is HSE06's, less the 0.03 eV that the coupling takes from the gap in r²SCAN on this structure."], "on_the_method": {"known_error": "In our tests on crystals other than halides to which it gave 4 to 6 eV, HSE06 missed 14 measured band gaps by 0.4 eV on average, nearly always too narrow, and 28 edges of absorption by as much, either way."}}, "run_times": {"this_property": ["HSE06 single point with band energies (18 atoms, 3×3×3 k-mesh, bands at 6 k-points): 35 s on 16 vCPUs (AMD EPYC).", "r²SCAN+SOC single point with band energies (18 atoms, 32 k-points, with a search for the band edges over many further k-points): 18 s on 16 vCPUs (AMD EPYC).", "Together these used 14 vCPU-minutes.", "Of these, the runs added for a study of the band edges with spin–orbit coupling (methods run: r²SCAN+SOC) used 4.8 vCPU-minutes.", "A calculation may also rest on runs that weren't added for it."]}}